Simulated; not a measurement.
{"step": "COOH* → COH* + O*", "face": "Co(0001)", "about": "Part of a network of reactions for the thermal atomic layer deposition of Co on itself. The slab was cut from the crystal at rev-vdW-DF2's lattice (a = 2.478, c = 4.003 Å), and is 6.0 Å thick, with its lowest 50% of atoms held. It's a magnet in rev-vdW-DF2, with up to 1.7 μB on an atom, and the learned potentials that proposed its structures take no spin. In rev-vdW-DF2's tests of this slab with Cl, CO and an adatom, a finer k-mesh than the energies' moved an energy of adsorption by up to 0.02 eV (1.2%), a wider cell (where the site was the same) by 0.01 eV (0.7%), and more held layers by 0.02 eV (0.9%), where the percentages are of those energies' mean size. r²SCAN+rVV10 makes the clean slab a stronger magnet than rev-vdW-DF2 does (1.80 μB an atom against 1.67), and can stand apart on it: counted from CH₄ and H₂, it puts a C atom 0.67 eV higher, against at most 0.13 on the pure metals without spin.", "method": "Plane-wave PAW DFT in our DFT code. rev-vdW-DF2 made the structures and vibrations, from starts that learned potentials proposed, and r²SCAN+rVV10, optB88-vdW and RPBE are single points on those structures. optB88-vdW is close kin to rev-vdW-DF2, so their agreement shows little, and RPBE has no dispersion, so it binds large fragments too weakly. A star marks what is adsorbed. Each fragment is alone in its cell on a clean face, where a film that grows is crowded and rough. Energies are electronic, with no zero-point energy unless they say so. The slab is Co64, with its lowest 32 atoms held, in a cell of 0.85 nm² by 22.5 Å, with a dipole correction. Its k-mesh is 2×2 shifted for structures and 3×3 shifted for energies, which are extrapolated from a Gaussian smearing of 0.2 eV. Each energy had a search for lower electronic states. rev-vdW-DF2's also tested for a magnet, and the other methods have spin only where it found one. Wavenumbers are with the slab held still, so by the reduced mass the stretch of a bond to one of its atoms is too low, by up to about half where that atom is much the lighter. Reactants and products are each at their lowest found, and apart, from runs that aren't among those timed here. Atoms count as bonded within 1.22 times the sum of their covalent radii plus 0.1 Å, and hollows of different stacking aren't told apart.", "search": "The learned potential PET-MAD began 18 scans and 40 guesses with the bonds half made, and refined the lowest, which it also tried at 24 other places. Another learned potential climbed from 32 copies of the lowest tops. DFT tried 4 of the lowest paths, and a lower one may exist. Moves between sites and conformers are taken to be faster than the step. One calculator jumped between all these structures, which is the likely cause of any warning on its trajectory's energy.", "known_errors": ["Against 15 barriers of small molecules on Ru, Rh, Ir and NiAl, derived from measurements (three are those of functionals that match molecular beams, one of them RPBE), the mean absolute error was 0.41 eV (46% of the mean size) in rev-vdW-DF2, 0.50 (55%) in r²SCAN+rVV10, 0.35 (39%) in optB88-vdW and 0.16 (18%) in RPBE. On average rev-vdW-DF2 put the 7 from the gas 0.56 eV (77%) too low, the 5 splittings on the surface 0.29 eV (31%) too low and the 3 recombinations 0.28 eV (22%) too high. In rev-vdW-DF2, 29 differences between them of over 0.2 eV (0.87 on average) were 58% off, and 86% had the right sign. So rev-vdW-DF2 missed our pass mark (0.2 eV and 25%, with differences under 50% off and 85% right in sign). RPBE met it. Trends between faces are barely tested. No measured case had a halogen, a precursor or a large ligand, or was on Mo or a silicide.", "A random 162 steps were searched again on PET-MAD alone, about three times as hard and from another seed. In rev-vdW-DF2 its top was over 0.1 eV lower (about 14% of a typical barrier) in 24, and that much higher in 11. Only 10 of the lower ones were converged saddles that lead to the products, and those were at most 0.5 eV lower.", "As a test of the program alone, VASP made r²SCAN+rVV10 single points on the same structures for 1099 steps of smaller fragments without spin. Its barriers differed from our DFT code's by a mean 0.004 eV (0.6% of their mean size), and by at most 0.03."], "outcome": "The top is a saddle that was converged on DFT's forces, with a negative curvature along its mode. DFT relaxations from its two sides gave the structures before and after it. Those could stop at 0.05 eV/Å, so either may be a shelf and no true minimum.", "top_above_the_reactants_eV": {"rev-vdW-DF2": 0.88, "r²SCAN+rVV10": 0.91, "optB88-vdW": 0.91, "RPBE": 1.04, "range": "0.16 eV, 17% of their mean size (0.03 eV without RPBE)"}, "reaction_energy_eV": {"rev-vdW-DF2": -0.46, "r²SCAN+rVV10": -0.12, "optB88-vdW": -0.45, "RPBE": -0.26, "range": "0.34 eV, 105% of their mean size (0.34 eV without RPBE)", "signs": "agree"}, "rates": {"about": "By transition-state theory, at kT/h over the highest in free energy of the top and the two sides, with no tunnelling, diffusion or count of equivalent paths. Where two fragments meet, a constant is per site, and is to be multiplied by both coverages. The adsorbate's atoms vibrate harmonically on a rigid slab, with imaginary modes and those under 50 cm⁻¹ raised to that, which understates the entropy of what is loosely bound.", "°C": [200, 300, 400], "forward": {"rev-vdW-DF2_zero_point_change_to_the_top_eV": -0.08, "rev-vdW-DF2_prefactor_over_the_top_at_300_°C_per_s": "2.6e+12", "log10_rate_constant_per_s": {"rev-vdW-DF2": [3.8, 5.3, 6.4], "r²SCAN+rVV10": [3.5, 5.1, 6.3], "optB88-vdW": [3.5, 5.1, 6.3], "RPBE": [2.1, 4.0, 5.3], "range": [1.7, 1.3, 1.1], "range_without_RPBE": [0.3, 0.2, 0.1]}}, "backward": {"rev-vdW-DF2_zero_point_change_to_the_top_eV": -0.01, "rev-vdW-DF2_prefactor_over_the_top_at_300_°C_per_s": "2.7e+12", "log10_rate_constant_per_s": {"rev-vdW-DF2": [-1.9, 0.6, 2.4], "r²SCAN+rVV10": [1.5, 3.4, 4.8], "optB88-vdW": [-2.0, 0.5, 2.3], "RPBE": [-1.4, 1.0, 2.7], "range": [3.5, 2.9, 2.5], "range_without_RPBE": [3.5, 2.9, 2.5]}}}, "in_rev-vdW-DF2": {"apart": {"COOH*": "O to 2 Co; C to 1 Co", "COH*": "C to 3 Co", "O*": "O to 3 Co"}, "along_the_path": {"before": {"eV_against_the_top_on_the_structures_mesh": -0.75, "parting_O1–C2_Å": 1.29, "bonded": "O to 1 Co; C to 1 Co"}, "top": {"eV_against_the_top_on_the_structures_mesh": 0.0, "parting_O1–C2_Å": 1.75, "bonded": "O to 3 Co; C to 2 Co"}, "after": {"eV_against_the_top_on_the_structures_mesh": -1.3, "parting_O1–C2_Å": 2.68, "bonded": "O to 3 Co; C to 3 Co"}}, "at_the_top": {"bonds_to_the_slab_Å": {"O1–Co(s)": [1.93, 1.98, 2.01], "C2–Co(s)": [1.84, 1.9]}, "own_bonds_Å": {"O1–C2": 1.75, "C2–O3": 1.32, "O3–H4": 0.98}, "bader_charge_e": -0.93, "bader_charges_e": {"O1": -0.91, "C2": 0.49, "O3": -1.09, "H4": 0.59}, "work_function_eV": {"clean": 5.21, "with_it": 4.77}, "d_band_centre_of_the_bonded_atoms_when_clean_eV": -1.39, "moment_of_the_cell_μB": {"clean": 106.89, "with_it": 105.71}, "largest_move_of_a_slab_atom_Å": 0.13, "wavenumbers_cm-1": "508i 97 182 282 304 360 397 423 536 1144 1293 3496", "structure_Å": "O1 0.00 0.00 1.36; C2 0.60 -1.64 1.43; O3 0.80 -1.83 2.72; H4 0.91 -0.96 3.17; Co(s) -1.27 -0.63 0.05; Co(s) 0.05 1.55 0.08; Co(s) 1.39 -0.58 0.07; Co(s) 0.05 -2.75 0.08"}}, "run_times": ["a search for a fragment's poses with the learned potential PET-MAD (68 atoms): 439 s on 16 vCPUs (AMD EPYC).", "a search for a step's saddles with the learned potential PET-MAD (68 atoms): 1,629 s on 16 vCPUs (Intel Xeon).", "rev-vdW-DF2 search for a saddle and its ends in our DFT code, with the learned potential PET-MAD choosing the steps, 2 runs (68 atoms): 884 to 1,460 s each on 16 vCPUs (AMD EPYC, Intel Xeon).", "rev-vdW-DF2 relaxation of a slab in our DFT code (64 atoms): 82 s on 16 vCPUs (Intel Xeon).", "rev-vdW-DF2 single point on a slab in our DFT code, with a search for lower electronic states, 3 runs (64 to 68 atoms): 138 to 528 s each on 16 vCPUs (Intel Xeon).", "r²SCAN+rVV10 single point on a slab in our DFT code, with a search for lower electronic states, 2 runs (64 to 68 atoms): 241 to 271 s each on 16 vCPUs (AMD EPYC).", "optB88-vdW single point on a slab in our DFT code, with a search for lower electronic states, 2 runs (64 to 68 atoms): 277 to 467 s each on 16 vCPUs (Intel Xeon).", "RPBE single point on a slab in our DFT code, with a search for lower electronic states, 2 runs (64 to 68 atoms): 123 to 124 s each on 16 vCPUs (AMD EPYC).", "searches for saddles and their ends with a learned potential, and not DFT (68 atoms): 16 s on one shared H100.", "rev-vdW-DF2 force constants of an adsorbate by finite differences in our DFT code (68 atoms): 498 s on 16 vCPUs (AMD EPYC)."]}